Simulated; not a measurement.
{"formula": "AuOsBr6", "space_group": "C2/m", "property": "altermagnetism and spin splitting", "method": {"name": "r²SCAN+rVV10", "program": "dft", "known_error": "Its classing of a given order agreed with a second analysis for all 137 antiferromagnets in our tests, so it is as sure as the calculated order and structure."}, "notes": ["The values leave out spin–orbit coupling.", "The remaining notes are on the crystal's structure and ground state.", "Without a U, the gap in r²SCAN+rVV10 of a compound with moments on an open d shell can be several times too narrow.", "The magnetic orders were compared without spin–orbit coupling, which is strong on Os, and can change which is lowest.", "r²SCAN+rVV10 can choose the wrong magnetic order, or give one to a crystal that really has none."], "caution": "The crystal's structure or ground state is in some doubt; see the notes after the results.", "values": {"is_altermagnet": false, "largest_spin_moment_within_a_sphere_μB": 1.13}, "structure": {"cell": {"a": 6.825, "b": 10.77, "c": 6.763, "beta": 113.48}, "sites": [["Au", "2a", 0, 0, 0], ["Os", "2d", 0, 0.5, 0.5], ["Br", "4i", 0.2855, 0, 0.7127], ["Br", "8j", 0.2419, 0.3394, 0.7458]], "relaxed_in": "r²SCAN+rVV10", "starting_structure": "a calculated one from the Alexandria database"}, "ground_state": {"method": "r²SCAN+rVV10", "program": "dft", "energy_above_hull_meV_per_atom": 18, "magnetic_order": "antiferromagnetic"}, "notes_on_the_results": {"notes": ["In the calculated order, spins are opposed in 3/4 of the Os–Os pairs at 6.37 Å and in half at 6.76 Å. The real crystal's pattern can be another.", "It isn't an altermagnet, since a translation takes one spin's atoms to the other's, which makes the two spins' bands the same at every k-point. None of the orders that were searched is one.", "The remaining notes are on the crystal's structure and ground state.", "In its magnetic order, a distortion shifts atoms by up to 0.02 Å, which is averaged out in the structure that is given.", "The ground state's band edges weren't searched for again with spin–orbit coupling, so its gap with that may be too wide."]}}